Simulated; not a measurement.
{"formula": "CrS2", "space_group": "P6_3/mmc", "property": "magnetic ground state among collinear orders", "method": {"name": "r²SCAN+rVV10", "program": "dft", "known_error": "On insulators without a U in our tests, it told rightly whether a magnet has a net moment or is an antiferromagnet in 124 of 135, missed measured ordered moments by 0.4 μB on average, and gave an order to 9 of 22 that really have none. Its competing phases and elements may have used any of our builds. Put on one zero, their energies agreed within 0.13 meV per atom in nine of ten, but about one magnetic run in fifty ended in another state."}, "notes": ["The moments are spins alone, and a site's is that within a sphere whose radius is about 0.4 of its atom's shortest bond.", "Without a U, the gap in r²SCAN+rVV10 of a compound with moments on an open d shell can be several times too narrow."], "caution": "Some of these results are doubtful; see the notes after them.", "values": {"magnetic_order": "antiferromagnetic", "kind_of_order_is_decided_in_this_method": true, "net_moment_μB_per_formula_unit": 0.0, "site_moments_μB": {"Cr": [1.55, -1.55], "S": [0.05, -0.05]}, "list_of_orders": [{"order": "the ground state's order (spins opposed in 2/3 of the Cr–Cr pairs at 3.11 Å, 1/3 at 5.39 Å and all at 6.08 Å)", "energy_meV_per_magnetic_atom": -327}, {"order": "spins opposed in 2/3 of the Cr–Cr pairs at 3.11 Å, 2/3 at 5.39 Å and none at 6.08 Å", "energy_meV_per_magnetic_atom": -288}, {"order": "spins opposed in 2/3 of the Cr–Cr pairs at 3.11 Å, 2/3 at 5.39 Å and all at 6.08 Å", "energy_meV_per_magnetic_atom": -287}, {"order": "parallel spins (2.1 μB on Cr)", "energy_meV_per_magnetic_atom": 0}]}, "structure": {"cell": {"a": 3.113, "c": 12.157}, "sites": [["Cr", "2b", 0, 0, 0.25], ["S", "4f", "1/3", "2/3", 0.1305]], "relaxed_in": "r²SCAN+rVV10", "starting_structure": "a calculated one from the Alexandria database"}, "ground_state": {"method": "r²SCAN+rVV10", "program": "dft", "energy_above_hull_meV_per_atom": 179}, "notes_on_the_results": {"notes": ["By their coarse meshes of k-points, the list's energies can be several meV off.", "Another structure of this formula, one from the Materials Project in space group P-3m1, lies 58 meV per atom below the crystal.", "Spins are opposed in 2/3 of the Cr–Cr pairs at 3.11 Å.", "This is the lowest state found from 21 collinear starts. The list's distances and energies, per Cr, are from rougher runs with fewer k-points, on one structure close to the final one. With the two compared states relaxed and with the full k-points, this state lies 101 meV per Cr below the state without moments. The list leaves out further states, from +3.9 up. In the list, the states at −287 and 0 are metals.", "By our own fit to the orders' energies, the Cr–Cr pairs at 3.11 Å favour opposed spins, yet this order has 1/3 of them parallel. So a non-collinear order, which this search leaves out, is likely to be lower.", "In its magnetic order, a distortion strains the crystal by up to 0.4%, which is averaged out in the structure that is given."]}}